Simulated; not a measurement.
{"formula": "Li2PbGeS4", "space_group": "I-42m", "property": "relaxed structure and ground state", "method": {"name": "optB86b-vdW", "program": "VASP 6.6.1", "in_general": "The crystal is relaxed with density functional theory in VASP, a plane-wave PAW code, using optB86b-vdW, a nonlocal van der Waals functional, with spin. DFT starts from a learned potential's guess (PET-MAD or PET-OMat) where that lies near the starting structure, and from the starting structure too where the guess goes far. A few collinear magnetic orders are tried wherever a moment survives, and the relaxation keeps the starting symmetry unless such an order lowers it. All this is at 0 K, for perfectly ordered crystals, without zero-point energy, spin–orbit coupling or a Hubbard U. VASP gives the energies, forces and stresses, and our own optimiser moves the atoms and the cell, with the stress corrected for the finite cutoff.", "caveats": ["Spin–orbit coupling, which is left out, may narrow this gap. In our tests on 186 insulators with lead, pooled over methods from PBE and r²SCAN to hybrids and G₀W₀, it took 0.3 eV off the gap in the median, and up to 1.4."]}, "values": {"volume_Å3_per_atom": 20.75, "density_g_per_cm3": 4.22, "formation_energy_eV_per_atom": -0.88, "band_gap_eV": 2.2, "least_direct_gap_eV": 2.28, "magnetic_order": "none"}, "structure": {"cell": {"a": 6.526, "c": 7.796}, "sites": [["Li", "4d", 0, 0.5, 0.25], ["Pb", "2a", 0, 0, 0], ["Ge", "2b", 0, 0, 0.5], ["S", "8i", 0.1987, 0.1987, 0.3364]], "relaxed_in": "optB86b-vdW", "starting_structure": "a measured one from the Crystallography Open Database", "before_relaxation": {"space_group": "I-42m", "cell": {"a": 6.522, "c": 7.76}, "sites": [["Li", "4d", 0, 0.5, 0.25], ["Pb", "2a", 0, 0, 0], ["Ge", "2b", 0, 0, 0.5], ["S", "8i", 0.197, 0.197, 0.3376]]}}, "measured": ["Measured at an unlisted temperature: a = 6.522 Å and c = 7.760 Å (Aitken et al., Chemistry of Materials, 2001; COD 4002652). The relaxed volume is 0.6% larger. In the measured cell, the relaxed fractional coordinates put every atom within 0.02 Å of its measured place."], "notes_on_the_results": {"notes": ["Relaxed Li₂PbGeS₄: space group I-42m, 8 atoms in the primitive cell, 20.75 Å³ per atom, 4.22 g/cm³", "Neighbours: Li has 4 S at 2.45 Å [LiS₄, with angles of 94 and 148°]. Pb has 8 S (4 at 3.06 and 4 at 3.20 Å) [PbS₈ triangular dodecahedron]. Ge has 4 S at 2.23 Å [GeS₄ tetrahedron]. S has 1 Ge at 2.23 Å, 2 Li at 2.45 Å and 2 Pb at 3.06 and 3.20 Å. The shortest Li–Pb distance is 3.80 Å, Li–Ge 3.80 Å, Li–Li 3.90 Å and Pb–Ge 3.90 Å.", "Formation energy: −0.880 eV per atom, from bcc Li (space group Im-3m), fcc Pb (space group Fm-3m), Ge (space group Fd-3m) and orthorhombic S₈ (space group Fddd).", "Magnetism: no moments survive from a start with parallel spins.", "Band gap (optB86b-vdW): 2.20 eV, indirect, from the zone-boundary point k = (0.5, 0, 0.5) to a point near k = (0.29, 0.29, 0.57). The least direct gap is 2.28 eV, at a point near k = (0.7, 0, 0.17). Spin–orbit coupling, which is left out, may narrow this gap. In our tests on 186 insulators with lead, pooled over methods from PBE and r²SCAN to hybrids and G₀W₀, it took 0.3 eV off the gap in the median, and up to 1.4. Here k is in the reciprocal axes of the conventional cell."]}, "run_times": {"this_calculation": ["The learned potential PET-MAD, first guess at the structure, which DFT may not use (8 atoms): 10 s on 4 vCPUs (Intel Xeon).", "VASP, optB86b-vdW single point (8 atoms, 3×3×3 k-mesh, spin-polarised, light settings): 25 s on 16 vCPUs (AMD EPYC).", "The learned potential PET-OMat, finite-difference Hessian to precondition DFT's relaxation, 2 runs (8 atoms): 11 s each on 4 vCPUs (AMD EPYC).", "VASP, optB86b-vdW relaxation, 2 runs (8 atoms): 63 s (5×5×5 k-mesh, 3 steps) and 84 s (3×3×3 k-mesh, 4 steps) on 16 vCPUs.", "VASP, optB86b-vdW single point with band energies (8 atoms, 75 k-points, bands at 135 k-points): 71 s on 16 vCPUs (Intel Xeon).", "Together these used 67 vCPU-minutes."]}}